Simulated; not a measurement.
{"series": "Knocking atoms off bare Al(111), then modified (added O: 12 in the cell, or 14.5 per nm²), along the normal", "what_changes": "the kicked atoms", "about": "These values are gathered from the members' own records, and the series may have further members that aren't given here. A pair of members is compared in the methods that have both. The methods disagree on it if two put it in opposite orders, each by more than any stated margin, and it's otherwise too close to tell if one is within that margin. Signs are counted likewise. A percentage is null where the mean size is within the margin. Agreement between methods doesn't show that they're right.", "quantities": [{"quantity": "the least kick that takes it off, in eV", "methods_and_checks": ["Molecular dynamics in r²SCAN in VASP, on few k-points, with each threshold found to within 3%. Where surfaces are compared, each has one site, chosen for its few bonds to the host, and beside a foreign atom if any is. It needn't be the easiest site. A group's atoms all get the same velocity, and the threshold for a recoil of just one of them could be quite different. A sample was searched again in other functionals. Three thresholds in r²SCAN were checked against electron-beam damage. A threshold's largest part is the energy to free an atom, which was checked by 24 elements' cohesive energies, without zero-point or spin–orbit terms. In r²SCAN those are a mean of 0.36 eV (6%) off, and the differences between elements 0.51 eV (25%), of which 94% have the right sign. The three thresholds meet the marks that were set beforehand, but those differences miss theirs, of 20%, so a comparison between elemental solids is rough."], "members": [{"member": "Al from atom 48, with 12 bonds to Al and O", "r²SCAN": 9.98}, {"member": "O from atom 60, with 3 bonds to Al", "r²SCAN": 10.9}]}, {"quantity": "the frozen removal energy, in eV", "methods_and_checks": ["In VASP, on few k-points. The energy to take the kicked atoms far away with every atom frozen, theirs and the slab's, as single points on the r²SCAN structure. The slab and the free atoms are each neutral, and each the lowest that a few starting spins led to. The other methods start from r²SCAN's electronic states, and only rVV10 has long-range dispersion. Nothing relaxes, so it's more than a desorption energy. It can't be measured."], "members": [{"member": "Al from atom 48, with 12 bonds to Al and O", "r²SCAN": 8.06, "r²SCAN+rVV10": 8.24, "PBEsol": 7.86, "RPBE": 6.62}, {"member": "O from atom 60, with 3 bonds to Al", "r²SCAN": 8.67, "r²SCAN+rVV10": 8.76, "PBEsol": 8.88, "RPBE": 7.9}], "agreement": {"margin": 0.1, "all methods": {"on_each_member's_sign": {"agree": 2, "disagree": 0}, "on_each_pair's_order": {"agree": 1, "disagree": 0}}, "r²SCAN+rVV10 against r²SCAN": {"on_each_member's_sign": {"agree": 2, "disagree": 0}, "on_each_pair's_order": {"agree": 1, "disagree": 0}, "mean_difference": 0.135, "mean_absolute_difference_as_percent_of_the_mean_size": 1.6, "mean_absolute_difference_in_changes_between_members_as_percent_of_their_mean_size": 14.8}, "PBEsol against r²SCAN": {"on_each_member's_sign": {"agree": 2, "disagree": 0}, "on_each_pair's_order": {"agree": 1, "disagree": 0}, "mean_difference": 0.005, "mean_absolute_difference_as_percent_of_the_mean_size": 2.5, "mean_absolute_difference_in_changes_between_members_as_percent_of_their_mean_size": 67.2}, "RPBE against r²SCAN": {"on_each_member's_sign": {"agree": 2, "disagree": 0}, "on_each_pair's_order": {"agree": 1, "disagree": 0}, "mean_difference": -1.1, "mean_absolute_difference_as_percent_of_the_mean_size": 13.2, "mean_absolute_difference_in_changes_between_members_as_percent_of_their_mean_size": 109.8}}}]}